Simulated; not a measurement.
{"formula": "Mo3Rh3Pt2", "space_group": "Pmmm", "property": "relaxed structure and formation energy", "method": {"name": "r²SCAN", "program": "dft", "known_error": "On alloys and other crystals with few anions or none in our tests, it missed measured formation enthalpies by 0.05 eV per atom and volumes by 1.5% on average. Its competing phases and elements may have used any of our builds. Put on one zero, their energies agreed within 0.13 meV per atom in nine of ten, but about one magnetic run in fifty ended in another state."}, "notes": ["A learned potential took the relaxation's first steps, and DFT finished it. No distortion of lower symmetry was looked for, except any that an order of spins or orbitals brings, so the crystal may be unstable against one.", "The values with spin–orbit coupling rest on a further run, with no atom moved. All the others leave it out.", "The hull is built from a list of measured and predicted phases of these elements, in the same method. Most of those were relaxed by a learned potential and then loosely by DFT, which in a few left the potential's cell as it was.", "In our tests the cohesive energies of 22 transition metals missed by 0.4 eV per atom on average, and a compound carries its elements' errors in proportion.", "The states at the Fermi level are averaged over about 0.1 eV.", "A label such as Mo1 counts that element's sites, in the structure's order.", "The formation energy is relative to bcc Mo, fcc Rh and fcc Pt.", "Our list of phases has no other structure of this formula, so none was compared."], "structure": {"cell": {"a": 3.859, "b": 3.981, "c": 7.611}, "sites": [["Mo", "1a", 0, 0, 0], ["Mo", "2s", 0.5, 0, 0.2477], ["Rh", "1c", 0, 0, 0.5], ["Rh", "1f", 0.5, 0.5, 0], ["Rh", "1h", 0.5, 0.5, 0.5], ["Pt", "2r", 0, 0.5, 0.25]], "relaxed_in": "r²SCAN", "before_relaxation": {"source": "a calculated one from the Alexandria database", "space_group": "Pmmm", "cell": {"a": 3.889, "b": 4.011, "c": 7.678}, "sites": [["Mo", "1a", 0, 0, 0], ["Mo", "2s", 0.5, 0, 0.2477], ["Rh", "1c", 0, 0, 0.5], ["Rh", "1f", 0.5, 0.5, 0], ["Rh", "1h", 0.5, 0.5, 0.5], ["Pt", "2r", 0, 0.5, 0.2495]]}}, "values": {"formation_energy_eV_per_atom": -0.241, "energy_above_hull_meV_per_atom": 63, "cohesive_energy_eV_per_atom": 5.81, "band_gap_eV": 0.0, "states_at_fermi_level_per_eV_per_atom": 0.78, "unenhanced_sommerfeld_coefficient_mJ_per_K2_per_mol_of_atoms": 1.84, "density_g_per_cm3": 14.01, "volume_Å3_per_atom": 14.62, "magnetic_order": "none", "formation_energy_with_spin_orbit_eV_per_atom": -0.241, "band_gap_with_spin_orbit_eV": 0.0, "states_at_fermi_level_with_spin_orbit_per_eV_per_atom": 0.77, "dimensions_of_bonding": 3, "is_polar": false, "nearest_neighbours_Å": {"Mo–Mo": 2.7, "Rh–Pt": 2.71, "Mo–Rh": 2.72}, "neighbours": {"Mo1": "4 Mo at 2.70 Å, 4 Pt at 2.75 Å and 4 Rh at 2.77 Å [cuboctahedron]", "Mo2": "2 Mo at 2.70 Å, 6 Rh (2 at 2.72, 2 at 2.74 and 2 at 2.77 Å) and 4 Pt at 2.77 Å [cuboctahedron]", "Rh1": "4 Mo at 2.72 Å, 4 Pt at 2.75 Å and 4 Rh at 2.77 Å [cuboctahedron]", "Rh2": "4 Pt at 2.71 Å and 8 Mo (4 at 2.74 and 4 at 2.77 Å) [cuboctahedron]", "Rh3": "4 Pt at 2.71 Å, 4 Mo at 2.77 Å and 4 Rh at 2.77 Å [cuboctahedron]", "Pt": "6 Rh (4 at 2.71 and 2 at 2.75 Å) and 6 Mo (2 at 2.75 and 4 at 2.77 Å) [cuboctahedron]"}, "shortest_distances_of_other_pairs_Å": {"Pt–Pt": 3.81}, "lowest_mixture_of_other_formulas": [{"formula": "MoPt", "space_group": "Pmma", "share_of_atoms": 0.5, "formation_energy_eV_per_atom": -0.348, "structure_is_from": "the Materials Project"}, {"formula": "MoRh3", "space_group": "P6_3/mmc", "share_of_atoms": 0.5, "formation_energy_eV_per_atom": -0.262, "structure_is_from": "the Materials Project"}], "energy_above_that_mixture_meV_per_atom": 63}, "notes_on_the_results": {"notes": ["No lower state came from starting with parallel or opposed spins."]}, "run_times": {"relaxation_and_ground_state": ["The learned potential PET-MAD, first guess at the structure, which DFT may not use (8 atoms): 12 s on 4 vCPUs (AMD EPYC).", "r²SCAN single point, 19 runs (8 atoms): from 10 s (294 k-points, light settings) to 29 s (294 k-points, spin-polarised, light settings) on 4 vCPUs (AMD EPYC), summing to 6.1 min.", "r²SCAN single point, 4 runs (16 atoms, spin-polarised, light settings): from 9 s to 18 s (both of those: 160 k-points) on 16 vCPUs (AMD EPYC), summing to 51 s.", "r²SCAN relaxation, 2 runs (8 atoms): 11 s (800 k-points, 3 steps) and 12 s (320 k-points, 5 steps) on 16 vCPUs (AMD EPYC).", "r²SCAN single point with band energies (8 atoms, 392 k-points, bands at 330 k-points): 10 s on 16 vCPUs (AMD EPYC).", "r²SCAN single point with density of states (8 atoms, 160 k-points, 1,280-point k-mesh for the density of states): 20 s on 4 vCPUs (AMD EPYC).", "r²SCAN+SOC single point with density of states (8 atoms, 160 k-points, 1,280-point k-mesh for the density of states): 30 s on 16 vCPUs (AMD EPYC).", "Together these used 57 vCPU-minutes."]}}